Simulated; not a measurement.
{"formula": "ZrNb2As", "space_group": "Cmcm", "property": "plasma frequency and Fermi velocity", "method": {"name": "r²SCAN", "program": "Our DFT code and BoltzTraP2 26.3.1", "known_error": "In our tests on 28 metals, its plasma frequencies missed the measured ones by 13% in the median and were mostly too high, most of all in the magnets Fe and FeSn, at 1.7 and 2.6 times the measured."}, "notes": ["BoltzTraP2 interpolated the bands from 248 irreducible k-points. The sums over the Fermi surface are at 300 K, without spin–orbit coupling. The plasma frequency is Drude's, unscreened. All electrons are taken to have one mean free path λ, which isn't calculated. Correlations that make electrons heavier are left out."], "structure": {"cell": {"a": 3.583, "b": 10.097, "c": 8.241}, "sites": [["Zr", "4c", 0, 0.0385, 0.25], ["Nb", "8f", 0, 0.3522, 0.052], ["As", "4c", 0, 0.7529, 0.25]], "relaxed_in": "r²SCAN", "starting_structure": "a calculated one from the Alexandria database"}, "values": {"plasma_frequency_eV": 3.66, "rms_fermi_velocity_1e5_m_per_s": 4.74, "resistivity_times_mean_free_path_1e-16_ohm_m2": 18.4, "lowest_plasma_frequency_eV": 3.57, "highest_plasma_frequency_eV": 3.71, "resistivity_times_mean_free_path_along_best_axis_1e-16_ohm_m2": 17.8, "resistivity_times_mean_free_path_along_worst_axis_1e-16_ohm_m2": 19.5}, "ground_state": {"method": "r²SCAN", "program": "our DFT code", "energy_above_hull_meV_per_atom": 82, "magnetic_order": "none"}, "repeats": [{"of": "a sum over the Fermi surface", "report": ["Fermi surface at 300 K, on the structure that our DFT code relaxed, by BoltzTraP2 on VASP's bands in r²SCAN without spin–orbit coupling.", "The plasma frequency is 3.71 eV along c, 3.70 along a and 3.57 along b, with a root mean square of 3.66. The root-mean-square velocity is 4.74 × 10⁵ m/s. On its own k-mesh and at 300 K, this sum has 0.42 states per eV and atom at the Fermi level.", "With one mean free path for all electrons, the resistivity times that path is 17.8 × 10⁻¹⁶ Ω m² along b, 18.0 along a and 19.5 along c, with a harmonic mean of 18.4.", "Each run chooses its own uniform k-mesh, which here has 1,512 points, so part of any difference from another run may be the mesh's."], "run_times": {"this_calculation": ["BoltzTraP2, band interpolation and Boltzmann transport, 2 runs (8 atoms, 6 bands): 4 s (120 irreducible k-points) and 4 s (248 irreducible k-points) on 4 vCPUs (AMD EPYC)."]}}], "notes_on_the_results": {"notes": ["The plasma frequency is 3.71 eV along c, 3.70 along a and 3.57 along b, with a root mean square of 3.66. On their own k-mesh, these sums have 0.42 states per eV and atom at the Fermi level.", "The resistivity times λ is 17.8 × 10⁻¹⁶ Ω m² along b, 18.0 along a and 19.5 along c, with a harmonic mean of 18.4."]}, "run_times": {"this_property": ["Our DFT code, r²SCAN single point with band energies (8 atoms, 288 k-points, bands at 120 k-points): 20 s on 4 vCPUs (AMD EPYC).", "Our DFT code, r²SCAN single point with band energies, 2 runs (8 atoms, 288 k-points): 8 s (bands at 248 k-points) and 11 s (bands at 320 k-points) on 16 vCPUs (AMD EPYC).", "BoltzTraP2, band interpolation and Boltzmann transport, 2 runs (8 atoms, 6 bands): 4 s (120 irreducible k-points) and 5 s (248 irreducible k-points) on 4 vCPUs (AMD EPYC).", "Together these used 7.0 vCPU-minutes."]}}